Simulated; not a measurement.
{"formula": "PaSbS4", "space_group": "C2/m", "property": "one free layer's structure and bands, and the energy to peel it off the crystal", "method": {"name": "r²SCAN+rVV10, with HSE06 for the gap that is marked so", "program": "dft", "known_error": "In our tests its exfoliation energies lay within the wide scatter of measurements for three crystals and 35% under the one measurement for a fourth, the gaps of 11 monolayers were on average a fifth narrower than tunnelling spectra give on a substrate (which itself narrows them), and the ionisation energies of three dichalcogenides were within 0.15 eV of the usual values on a substrate, so that with the narrow gaps their affinities came out 0.4 to 0.6 eV too large, while wide-gap BN's ionisation energy was 1.5 eV too small. Those tests were all without HSE06."}, "notes": ["X lies along the layer's a, and Y along its b.", "The layer's other figures leave out spin–orbit coupling.", "The shortest contact between the crystal's layers is S–S.", "The layer was relaxed with about 14 Å of vacuum between its images, keeping its symmetry, and wasn't tested for distortions or unstable vibrations. Its cell is converged to about 0.3% by its stress, with any steps made between relaxations in fixed cells.", "The space group and the ground state are the bulk crystal's, as are the sizes of the errors in the later notes, though their warnings about the method hold for the layer too.", "The remaining notes are on the crystal's structure and ground state.", "Few compounds of Pa have been made, so a missing competing phase is likelier than usual.", "Without spin–orbit coupling, a narrow gap in r²SCAN+rVV10 of a compound of Sb, Te, Hg or Tl can be too wide as well as too narrow.", "With spin–orbit coupling a gap in r²SCAN+rVV10 is usually too narrow, so it needn't be nearer the real one than the gap without."], "caution": "Some of these results are doubtful; see the notes after them.", "structure": {"free_layer": {"layer_group_in_its_standard_setting": "p2/m11", "cell": {"a": 4.006, "b": 6.883, "gamma": 90.0}, "columns": ["element", "x", "y", "height_Å"], "atoms": [["Pa", 0.0, 0.0, 0.0], ["Sb", 0.5, 0.5, 0.0], ["S", 0.5, 0.8405, -1.401], ["S", 0.0, 0.3192, -1.398], ["S", 0.0, 0.6808, 1.398], ["S", 0.5, 0.1595, 1.401]], "relaxed_in": "r²SCAN+rVV10"}, "bulk_crystal": {"cell": {"a": 13.418, "b": 4.006, "c": 6.883, "beta": 120.74}, "sites": [["Pa", "2a", 0, 0, 0], ["Sb", "2d", 0, 0.5, 0.5], ["S", "4i", 0.1211, 0, 0.8015], ["S", "4i", 0.3785, 0, 0.7197]], "relaxed_in": "r²SCAN+rVV10", "starting_structure": "a calculated one from the Alexandria database"}}, "values": {"exfoliation_energy_meV_per_Å2": 15.3, "exfoliation_energy_meV_per_atom": 70, "exfoliation_energy_from_a_better_stacking_meV_per_Å2": 15.8, "layer_band_gap_eV": 1.33, "layer_gap_is_direct": false, "layer_least_direct_gap_eV": 1.44, "layer_valence_top_at": "X", "layer_conduction_bottom_at": "S", "layer_band_gap_hse06_eV": 1.99, "layer_band_gap_with_spin_orbit_eV": 1.19, "layer_ionisation_energy_eV": 6.32, "layer_electron_affinity_eV": 4.99, "layer_magnetic_order": "none", "layer_thickness_between_outermost_nuclei_Å": 2.8, "layer_strain_when_freed_percent": 0.0, "layer_spacing_in_the_crystal_Å": 5.77, "shortest_contact_between_layers_Å": 3.71}, "ground_state": {"method": "r²SCAN+rVV10", "program": "dft", "energy_above_hull_meV_per_atom": 57, "magnetic_order": "none"}, "notes_on_the_results": {"notes": ["By an estimate from runs of rigid layers, the crystal would gain 0.5 meV/Å² by sliding its layers to another stacking.", "Where the edges lie is less sure than the gap, since other valleys may come close.", "In HSE06, by the DFT code, at the same positions and without spin–orbit coupling, the layer's gap is 1.99 eV, indirect by 0.19 eV. The crystal's gap in HSE06 is 1.85 eV.", "In the DFT code's r²SCAN+rVV10, the layer's gap is 1.19 eV with spin–orbit coupling and 1.33 eV without."]}, "run_times": {"this_property": ["r²SCAN+rVV10 single point, 12 runs (6 atoms): from 6 s (24 k-points, cell with vacuum) to 12 s (120 k-points) on 4 vCPUs (AMD EPYC), summing to 95 s.", "r²SCAN+rVV10 relaxation in a fixed cell, 3 runs (6 atoms, 24 k-points, cell with vacuum): from 13 s (4 steps) to 24 s (6 steps) on 4 vCPUs (AMD EPYC), summing to 56 s.", "r²SCAN+rVV10 single point with band energies, 4 runs (6 atoms, 24 k-points, cell with vacuum): from 7 s (bands at 55 k-points) to 10 s (bands at 83 k-points) on 16 vCPUs (AMD EPYC), summing to 33 s.", "HSE06 single point with band energies (6 atoms, 30 k-points, bands at 6 k-points): 1.7 min on 32 vCPUs (AMD EPYC).", "HSE06 single point with band energies (6 atoms, 108 k-points, bands at 6 k-points): 78 s on 16 vCPUs (AMD EPYC).", "r²SCAN+rVV10+SOC single point with band energies, 2 runs (6 atoms, 16 k-points, cell with vacuum): 9 s (bands at 12 k-points) and 9 s (with a search for the band edges over many further k-points) on 16 vCPUs (AMD EPYC).", "Together these used 99 vCPU-minutes."]}}